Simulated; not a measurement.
{"formula": "GeV2O4F2", "space_group": "Pnma", "property": "shifts of the vibrations at Γ with pressure", "method": {"name": "harmonic modes at Γ, from force constants by displacements in r²SCAN+U, in cells with 2% less and more volume, with the shape and atoms relaxed, in the same magnetic order", "program": "The DFT code, with our own scripts for the modes and their slopes", "known_error": "We haven't tested a magnet's slopes against measurement, but in 14 insulators without moments, half of 62 measured slopes, all under 10 cm⁻¹ per GPa, were met within 0.4."}, "notes": ["A Grüneisen parameter is −d ln ν/d ln V, and a slope is that times the frequency over the bulk modulus, both at zero pressure and 0 K.", "In our tests, two codes' Grüneisen parameters differed by up to 0.15 for lines above 170 cm⁻¹, and mostly by up to 0.4 for those from 90 to 150, and none under 90 was compared. For a line near 90 cm⁻¹ that pressure softens fast, they were −5.9 and −4.4.", "Polar modes are taken at their transverse frequencies.", "The remaining notes are on the crystal's structure and ground state.", "In our tests on oxides, the gap in r²SCAN with a U missed measured ones by 0.5 eV on average, and was about as often too wide as too narrow.", "r²SCAN+U can choose the wrong magnetic order, or give one to a crystal that really has none."], "values": {"highest_mode_slope_cm-1_per_GPa": 5.7, "highest_mode_gruneisen_parameter": 0.8, "least_gruneisen_parameter_of_modes_from_50_cm-1": -0.62, "modes": [{"frequency_cm-1": 102, "symmetry": "Ag", "allowed_in": "Raman", "gruneisen_parameter": 0.6, "slope_cm-1_per_GPa": 0.5, "kinetic_energy_and_motion": "F 69%, V 16%"}, {"frequency_cm-1": 123, "symmetry": "Au", "allowed_in": "neither Raman nor infrared", "gruneisen_parameter": 0.7, "slope_cm-1_per_GPa": 0.7, "kinetic_energy_and_motion": "F 37%, Ge 25%, V 23%"}, {"frequency_cm-1": 123, "symmetry": "B2u", "allowed_in": "infrared", "gruneisen_parameter": 0.4, "slope_cm-1_per_GPa": 0.5, "kinetic_energy_and_motion": "F 48%, V 33%"}, {"frequency_cm-1": 124, "symmetry": "B1g", "allowed_in": "Raman", "gruneisen_parameter": 2.0, "slope_cm-1_per_GPa": 2.1, "kinetic_energy_and_motion": "F 81%"}, {"frequency_cm-1": 128, "symmetry": "B3g", "allowed_in": "Raman", "gruneisen_parameter": 0.1, "slope_cm-1_per_GPa": 0.1, "kinetic_energy_and_motion": "F 44%, V 33%"}, {"frequency_cm-1": 128, "symmetry": "B1u", "allowed_in": "infrared", "gruneisen_parameter": 1.7, "slope_cm-1_per_GPa": 1.9, "kinetic_energy_and_motion": "F 80%"}, {"frequency_cm-1": 136, "symmetry": "Au", "allowed_in": "neither Raman nor infrared", "gruneisen_parameter": 0.7, "slope_cm-1_per_GPa": 0.8, "kinetic_energy_and_motion": "V 49%, F 34%, O 16%"}, {"frequency_cm-1": 137, "symmetry": "B3u", "allowed_in": "infrared", "gruneisen_parameter": -0.4, "slope_cm-1_per_GPa": -0.5, "kinetic_energy_and_motion": "Ge 38%, O 26%, V 25%"}, {"frequency_cm-1": 144, "symmetry": "B2g", "allowed_in": "Raman", "gruneisen_parameter": -0.3, "slope_cm-1_per_GPa": -0.4, "kinetic_energy_and_motion": "Ge 38%, O 28%, V 20%"}, {"frequency_cm-1": 148, "symmetry": "Ag", "allowed_in": "Raman", "gruneisen_parameter": 0.4, "slope_cm-1_per_GPa": 0.5, "kinetic_energy_and_motion": "Ge 51%, V 25%, O 17%"}, {"frequency_cm-1": 156, "symmetry": "B3g", "allowed_in": "Raman", "gruneisen_parameter": 0.3, "slope_cm-1_per_GPa": 0.4, "kinetic_energy_and_motion": "V 39%, Ge 30%, F 16%"}, {"frequency_cm-1": 161, "symmetry": "Au", "allowed_in": "neither Raman nor infrared", "gruneisen_parameter": 0.8, "slope_cm-1_per_GPa": 1.1, "kinetic_energy_and_motion": "F 51%, V 23%, Ge 19%"}, {"frequency_cm-1": 170, "symmetry": "B2g", "allowed_in": "Raman", "gruneisen_parameter": 0.31, "slope_cm-1_per_GPa": 0.5, "kinetic_energy_and_motion": "F 50%, O 21%, V 15%"}, {"frequency_cm-1": 171, "symmetry": "Ag", "allowed_in": "Raman", "gruneisen_parameter": -0.04, "slope_cm-1_per_GPa": -0.1, "kinetic_energy_and_motion": "Ge 34%, F 29%, V 19%"}, {"frequency_cm-1": 175, "symmetry": "B3u", "allowed_in": "infrared", "gruneisen_parameter": -0.22, "slope_cm-1_per_GPa": -0.3, "kinetic_energy_and_motion": "F 58%, O 25%"}, {"frequency_cm-1": 177, "symmetry": "B1g", "allowed_in": "Raman", "gruneisen_parameter": 0.21, "slope_cm-1_per_GPa": 0.3, "kinetic_energy_and_motion": "Ge 32%, F 25%, V 23%"}, {"frequency_cm-1": 179, "symmetry": "B1u", "allowed_in": "infrared", "gruneisen_parameter": -0.04, "slope_cm-1_per_GPa": -0.1, "kinetic_energy_and_motion": "Ge 51%, O 27%, V 22%"}, {"frequency_cm-1": 188, "symmetry": "B2g", "allowed_in": "Raman", "gruneisen_parameter": 0.17, "slope_cm-1_per_GPa": 0.3, "kinetic_energy_and_motion": "V 33%, Ge 27%, O 23%"}, {"frequency_cm-1": 200, "symmetry": "B1g", "allowed_in": "Raman", "gruneisen_parameter": 0.25, "slope_cm-1_per_GPa": 0.4, "kinetic_energy_and_motion": "V 58%, F 19%"}, {"frequency_cm-1": 202, "symmetry": "B2u", "allowed_in": "infrared", "gruneisen_parameter": 0.05, "slope_cm-1_per_GPa": 0.1, "kinetic_energy_and_motion": "V 53%, F 24%"}, {"frequency_cm-1": 203, "symmetry": "Au", "allowed_in": "neither Raman nor infrared", "gruneisen_parameter": -0.15, "slope_cm-1_per_GPa": -0.3, "kinetic_energy_and_motion": "V 62%, O 28%"}, {"frequency_cm-1": 209, "symmetry": "B3g", "allowed_in": "Raman", "gruneisen_parameter": 0.35, "slope_cm-1_per_GPa": 0.6, "kinetic_energy_and_motion": "F 43%, Ge 22%, O 21%"}, {"frequency_cm-1": 214, "symmetry": "B1g", "allowed_in": "Raman", "gruneisen_parameter": 0.2, "slope_cm-1_per_GPa": 0.4, "kinetic_energy_and_motion": "V 35%, F 32%, Ge 21%"}, {"frequency_cm-1": 216, "symmetry": "B1u", "allowed_in": "infrared", "gruneisen_parameter": 0.42, "slope_cm-1_per_GPa": 0.8, "kinetic_energy_and_motion": "F 42%, V 31%, O 17%"}, {"frequency_cm-1": 221, "symmetry": "B2g", "allowed_in": "Raman", "gruneisen_parameter": -0.62, "slope_cm-1_per_GPa": -1.2, "kinetic_energy_and_motion": "O 39%, F 23%, Ge 21%"}, {"frequency_cm-1": 226, "symmetry": "Au", "allowed_in": "neither Raman nor infrared", "gruneisen_parameter": 0.71, "slope_cm-1_per_GPa": 1.4, "kinetic_energy_and_motion": "F 45%, O 20%, V 18%"}, {"frequency_cm-1": 229, "symmetry": "B2u", "allowed_in": "infrared", "gruneisen_parameter": -0.18, "slope_cm-1_per_GPa": -0.3, "kinetic_energy_and_motion": "V 36%, F 35%, O 21%"}, {"frequency_cm-1": 229, "symmetry": "B3u", "allowed_in": "infrared", "gruneisen_parameter": -0.26, "slope_cm-1_per_GPa": -0.5, "kinetic_energy_and_motion": "F 52%, O 26%, V 17%"}, {"frequency_cm-1": 231, "symmetry": "Ag", "allowed_in": "Raman", "gruneisen_parameter": 0.57, "slope_cm-1_per_GPa": 1.1, "kinetic_energy_and_motion": "F 34%, V 29%, O 25%"}, {"frequency_cm-1": 244, "symmetry": "B1u", "allowed_in": "infrared", "gruneisen_parameter": 0.09, "slope_cm-1_per_GPa": 0.2, "kinetic_energy_and_motion": "O 65%, F 25%"}, {"frequency_cm-1": 245, "symmetry": "B3g", "allowed_in": "Raman", "gruneisen_parameter": -0.16, "slope_cm-1_per_GPa": -0.3, "kinetic_energy_and_motion": "F 54%, V 24%, O 19%"}, {"frequency_cm-1": 251, "symmetry": "Ag", "allowed_in": "Raman", "gruneisen_parameter": 1.39, "slope_cm-1_per_GPa": 3.0, "kinetic_energy_and_motion": "O 56%, F 26%"}, {"frequency_cm-1": 261, "symmetry": "B2g", "allowed_in": "Raman", "gruneisen_parameter": 0.8, "slope_cm-1_per_GPa": 1.8, "kinetic_energy_and_motion": "O 45%, F 23%, V 19%"}, {"frequency_cm-1": 270, "symmetry": "B3g", "allowed_in": "Raman", "gruneisen_parameter": 0.73, "slope_cm-1_per_GPa": 1.7, "kinetic_energy_and_motion": "V 85%"}, {"frequency_cm-1": 270, "symmetry": "B1g", "allowed_in": "Raman", "gruneisen_parameter": 0.57, "slope_cm-1_per_GPa": 1.3, "kinetic_energy_and_motion": "V 57%, F 27%, O 15%"}, {"frequency_cm-1": 272, "symmetry": "B3u", "allowed_in": "infrared", "gruneisen_parameter": 0.62, "slope_cm-1_per_GPa": 1.5, "kinetic_energy_and_motion": "O 58%, Ge 23%, F 15%"}, {"frequency_cm-1": 278, "symmetry": "B2g", "allowed_in": "Raman", "gruneisen_parameter": 0.12, "slope_cm-1_per_GPa": 0.3, "kinetic_energy_and_motion": "F 53%, Ge 23%"}, {"frequency_cm-1": 285, "symmetry": "Ag", "allowed_in": "Raman", "gruneisen_parameter": 0.01, "slope_cm-1_per_GPa": 0.0, "kinetic_energy_and_motion": "O 48%, F 22%, V 18%"}, {"frequency_cm-1": 286, "symmetry": "B2u", "allowed_in": "infrared", "gruneisen_parameter": 0.52, "slope_cm-1_per_GPa": 1.3, "kinetic_energy_and_motion": "O 43%, F 33%, V 18%"}, {"frequency_cm-1": 286, "symmetry": "B1u", "allowed_in": "infrared", "gruneisen_parameter": 0.67, "slope_cm-1_per_GPa": 1.7, "kinetic_energy_and_motion": "V 35%, O 34%, F 22%"}, {"frequency_cm-1": 294, "symmetry": "B3u", "allowed_in": "infrared", "gruneisen_parameter": -0.04, "slope_cm-1_per_GPa": -0.1, "kinetic_energy_and_motion": "O 53%, V 22%, Ge 21%"}, {"frequency_cm-1": 312, "symmetry": "B3u", "allowed_in": "infrared", "gruneisen_parameter": 0.84, "slope_cm-1_per_GPa": 2.3, "kinetic_energy_and_motion": "V 39%, Ge 28%, O 25%"}, {"frequency_cm-1": 318, "symmetry": "B1u", "allowed_in": "infrared", "gruneisen_parameter": 0.29, "slope_cm-1_per_GPa": 0.8, "kinetic_energy_and_motion": "O 44%, V 39%"}, {"frequency_cm-1": 318, "symmetry": "B1g", "allowed_in": "Raman", "gruneisen_parameter": 1.21, "slope_cm-1_per_GPa": 3.3, "kinetic_energy_and_motion": "O 58%, V 23%"}, {"frequency_cm-1": 330, "symmetry": "B1u", "allowed_in": "infrared", "gruneisen_parameter": 0.79, "slope_cm-1_per_GPa": 2.2, "kinetic_energy_and_motion": "O 50%, Ge 36%"}, {"frequency_cm-1": 337, "symmetry": "Ag", "allowed_in": "Raman", "gruneisen_parameter": 0.69, "slope_cm-1_per_GPa": 2.0, "kinetic_energy_and_motion": "O 68%, V 24%"}, {"frequency_cm-1": 343, "symmetry": "Au", "allowed_in": "neither Raman nor infrared", "gruneisen_parameter": 0.78, "slope_cm-1_per_GPa": 2.3, "kinetic_energy_and_motion": "O 65%, V 15%"}, {"frequency_cm-1": 357, "symmetry": "B3g", "allowed_in": "Raman", "gruneisen_parameter": 1.57, "slope_cm-1_per_GPa": 4.8, "kinetic_energy_and_motion": "O 51%, V 35%"}, {"frequency_cm-1": 359, "symmetry": "Ag", "allowed_in": "Raman", "gruneisen_parameter": 0.06, "slope_cm-1_per_GPa": 0.2, "kinetic_energy_and_motion": "O 46%, V 27%, Ge 24%"}, {"frequency_cm-1": 360, "symmetry": "B2u", "allowed_in": "infrared", "gruneisen_parameter": 1.03, "slope_cm-1_per_GPa": 3.2, "kinetic_energy_and_motion": "F 55%, V 34%"}, {"frequency_cm-1": 361, "symmetry": "B2g", "allowed_in": "Raman", "gruneisen_parameter": 0.86, "slope_cm-1_per_GPa": 2.7, "kinetic_energy_and_motion": "V 52%, O 24%"}, {"frequency_cm-1": 363, "symmetry": "B2g", "allowed_in": "Raman", "gruneisen_parameter": 1.09, "slope_cm-1_per_GPa": 3.4, "kinetic_energy_and_motion": "O 60%, V 29%"}, {"frequency_cm-1": 365, "symmetry": "B3u", "allowed_in": "infrared", "gruneisen_parameter": 0.28, "slope_cm-1_per_GPa": 0.9, "kinetic_energy_and_motion": "O 64%, F 19%"}, {"frequency_cm-1": 368, "symmetry": "B2u", "allowed_in": "infrared", "gruneisen_parameter": 1.02, "slope_cm-1_per_GPa": 3.2, "kinetic_energy_and_motion": "O 39%, V 39%, Ge 17%"}, {"frequency_cm-1": 372, "symmetry": "B3g", "allowed_in": "Raman", "gruneisen_parameter": 1.2, "slope_cm-1_per_GPa": 3.9, "kinetic_energy_and_motion": "O 38%, F 36%, V 21%"}, {"frequency_cm-1": 376, "symmetry": "Au", "allowed_in": "neither Raman nor infrared", "gruneisen_parameter": 0.98, "slope_cm-1_per_GPa": 3.2, "kinetic_energy_and_motion": "V 50%, F 21%, O 19%"}, {"frequency_cm-1": 378, "symmetry": "B2g", "allowed_in": "Raman", "gruneisen_parameter": 1.02, "slope_cm-1_per_GPa": 3.3, "kinetic_energy_and_motion": "O 63%, V 25%"}, {"frequency_cm-1": 380, "symmetry": "Ag", "allowed_in": "Raman", "gruneisen_parameter": 1.04, "slope_cm-1_per_GPa": 3.4, "kinetic_energy_and_motion": "V 52%, O 27%"}, {"frequency_cm-1": 387, "symmetry": "B1g", "allowed_in": "Raman", "gruneisen_parameter": 1.25, "slope_cm-1_per_GPa": 4.2, "kinetic_energy_and_motion": "V 45%, O 36%, F 16%"}, {"frequency_cm-1": 391, "symmetry": "B3u", "allowed_in": "infrared", "gruneisen_parameter": 0.99, "slope_cm-1_per_GPa": 3.3, "kinetic_energy_and_motion": "V 41%, F 28%, O 21%"}, {"frequency_cm-1": 394, "symmetry": "B1u", "allowed_in": "infrared", "gruneisen_parameter": 0.68, "slope_cm-1_per_GPa": 2.3, "kinetic_energy_and_motion": "O 57%, V 21%"}, {"frequency_cm-1": 420, "symmetry": "B3u", "allowed_in": "infrared", "gruneisen_parameter": 0.97, "slope_cm-1_per_GPa": 3.5, "kinetic_energy_and_motion": "V 54%, O 27%"}, {"frequency_cm-1": 425, "symmetry": "B1g", "allowed_in": "Raman", "gruneisen_parameter": 0.92, "slope_cm-1_per_GPa": 3.4, "kinetic_energy_and_motion": "O 86%"}, {"frequency_cm-1": 425, "symmetry": "B1u", "allowed_in": "infrared", "gruneisen_parameter": 0.78, "slope_cm-1_per_GPa": 2.9, "kinetic_energy_and_motion": "V 62%, F 19%, O 16%"}, {"frequency_cm-1": 428, "symmetry": "Ag", "allowed_in": "Raman", "gruneisen_parameter": 1.11, "slope_cm-1_per_GPa": 4.1, "kinetic_energy_and_motion": "V 65%"}, {"frequency_cm-1": 429, "symmetry": "B3g", "allowed_in": "Raman", "gruneisen_parameter": 1.07, "slope_cm-1_per_GPa": 3.9, "kinetic_energy_and_motion": "O 87%"}, {"frequency_cm-1": 431, "symmetry": "B2g", "allowed_in": "Raman", "gruneisen_parameter": 0.92, "slope_cm-1_per_GPa": 3.4, "kinetic_energy_and_motion": "V 44%, O 34%"}, {"frequency_cm-1": 434, "symmetry": "B2u", "allowed_in": "infrared", "gruneisen_parameter": 1.09, "slope_cm-1_per_GPa": 4.1, "kinetic_energy_and_motion": "O 89%"}, {"frequency_cm-1": 452, "symmetry": "Au", "allowed_in": "neither Raman nor infrared", "gruneisen_parameter": 0.73, "slope_cm-1_per_GPa": 2.8, "kinetic_energy_and_motion": "O 65%, F 26%"}, {"frequency_cm-1": 461, "symmetry": "Au", "allowed_in": "neither Raman nor infrared", "gruneisen_parameter": 1.11, "slope_cm-1_per_GPa": 4.4, "kinetic_energy_and_motion": "O 61%, V 24%, F 16%"}, {"frequency_cm-1": 471, "symmetry": "B1g", "allowed_in": "Raman", "gruneisen_parameter": 1.19, "slope_cm-1_per_GPa": 4.8, "kinetic_energy_and_motion": "O 64%, F 17%, V 16%"}, {"frequency_cm-1": 475, "symmetry": "B2u", "allowed_in": "infrared", "gruneisen_parameter": 1.25, "slope_cm-1_per_GPa": 5.1, "kinetic_energy_and_motion": "O 40%, F 35%, V 25%"}, {"frequency_cm-1": 482, "symmetry": "B3g", "allowed_in": "Raman", "gruneisen_parameter": 1.24, "slope_cm-1_per_GPa": 5.2, "kinetic_energy_and_motion": "F 42%, O 34%, V 21%"}, {"frequency_cm-1": 484, "symmetry": "Ag", "allowed_in": "Raman", "gruneisen_parameter": 1.04, "slope_cm-1_per_GPa": 4.3, "kinetic_energy_and_motion": "O 89%"}, {"frequency_cm-1": 491, "symmetry": "B1g", "allowed_in": "Raman", "gruneisen_parameter": 1.04, "slope_cm-1_per_GPa": 4.4, "kinetic_energy_and_motion": "F 63%, O 27%"}, {"frequency_cm-1": 493, "symmetry": "Ag", "allowed_in": "Raman", "gruneisen_parameter": 0.99, "slope_cm-1_per_GPa": 4.2, "kinetic_energy_and_motion": "F 73%, V 16%"}, {"frequency_cm-1": 497, "symmetry": "B1u", "allowed_in": "infrared", "gruneisen_parameter": 1.0, "slope_cm-1_per_GPa": 4.3, "kinetic_energy_and_motion": "F 73%, V 19%"}, {"frequency_cm-1": 497, "symmetry": "B3u", "allowed_in": "infrared", "gruneisen_parameter": 0.89, "slope_cm-1_per_GPa": 3.8, "kinetic_energy_and_motion": "O 47%, F 34%, V 19%"}, {"frequency_cm-1": 507, "symmetry": "Au", "allowed_in": "neither Raman nor infrared", "gruneisen_parameter": 1.16, "slope_cm-1_per_GPa": 5.0, "kinetic_energy_and_motion": "F 46%, O 36%"}, {"frequency_cm-1": 509, "symmetry": "B2g", "allowed_in": "Raman", "gruneisen_parameter": 0.78, "slope_cm-1_per_GPa": 3.4, "kinetic_energy_and_motion": "O 75%"}, {"frequency_cm-1": 513, "symmetry": "B3g", "allowed_in": "Raman", "gruneisen_parameter": 0.78, "slope_cm-1_per_GPa": 3.4, "kinetic_energy_and_motion": "O 82%"}, {"frequency_cm-1": 522, "symmetry": "B2u", "allowed_in": "infrared", "gruneisen_parameter": 0.81, "slope_cm-1_per_GPa": 3.6, "kinetic_energy_and_motion": "O 77%, V 17%"}, {"frequency_cm-1": 564, "symmetry": "B2g", "allowed_in": "Raman", "gruneisen_parameter": 0.79, "slope_cm-1_per_GPa": 3.8, "kinetic_energy_and_motion": "F 74%, V 16%"}, {"frequency_cm-1": 580, "symmetry": "B2u", "allowed_in": "infrared", "gruneisen_parameter": 0.62, "slope_cm-1_per_GPa": 3.1, "kinetic_energy_and_motion": "O 51%, F 49%"}, {"frequency_cm-1": 581, "symmetry": "B3g", "allowed_in": "Raman", "gruneisen_parameter": 0.84, "slope_cm-1_per_GPa": 4.2, "kinetic_energy_and_motion": "O 46%, F 41%"}, {"frequency_cm-1": 592, "symmetry": "Au", "allowed_in": "neither Raman nor infrared", "gruneisen_parameter": 0.83, "slope_cm-1_per_GPa": 4.2, "kinetic_energy_and_motion": "O 81%"}, {"frequency_cm-1": 598, "symmetry": "B1u", "allowed_in": "infrared", "gruneisen_parameter": 0.85, "slope_cm-1_per_GPa": 4.4, "kinetic_energy_and_motion": "O 80%, V 18%"}, {"frequency_cm-1": 599, "symmetry": "B3u", "allowed_in": "infrared", "gruneisen_parameter": 0.74, "slope_cm-1_per_GPa": 3.8, "kinetic_energy_and_motion": "F 44%, O 40%"}, {"frequency_cm-1": 609, "symmetry": "B1g", "allowed_in": "Raman", "gruneisen_parameter": 0.91, "slope_cm-1_per_GPa": 4.8, "kinetic_energy_and_motion": "O 80%, V 17%"}, {"frequency_cm-1": 693, "symmetry": "B1u", "allowed_in": "infrared", "gruneisen_parameter": 1.04, "slope_cm-1_per_GPa": 6.2, "kinetic_energy_and_motion": "O 87%; stretches Ge–O"}, {"frequency_cm-1": 702, "symmetry": "B2u", "allowed_in": "infrared", "gruneisen_parameter": 1.23, "slope_cm-1_per_GPa": 7.4, "kinetic_energy_and_motion": "O 88%; stretches Ge–O"}, {"frequency_cm-1": 703, "symmetry": "B3u", "allowed_in": "infrared", "gruneisen_parameter": 1.18, "slope_cm-1_per_GPa": 7.1, "kinetic_energy_and_motion": "O 85%; stretches Ge–O"}, {"frequency_cm-1": 704, "symmetry": "Ag", "allowed_in": "Raman", "gruneisen_parameter": 1.17, "slope_cm-1_per_GPa": 7.1, "kinetic_energy_and_motion": "O 89%; stretches Ge–O"}, {"frequency_cm-1": 708, "symmetry": "Au", "allowed_in": "neither Raman nor infrared", "gruneisen_parameter": 1.18, "slope_cm-1_per_GPa": 7.2, "kinetic_energy_and_motion": "O 88%; stretches Ge–O"}, {"frequency_cm-1": 715, "symmetry": "B2g", "allowed_in": "Raman", "gruneisen_parameter": 1.08, "slope_cm-1_per_GPa": 6.7, "kinetic_energy_and_motion": "O 90%; stretches Ge–O"}, {"frequency_cm-1": 741, "symmetry": "Ag", "allowed_in": "Raman", "gruneisen_parameter": 0.94, "slope_cm-1_per_GPa": 6.0, "kinetic_energy_and_motion": "O 88%; stretches Ge–O"}, {"frequency_cm-1": 757, "symmetry": "B3u", "allowed_in": "infrared", "gruneisen_parameter": 0.94, "slope_cm-1_per_GPa": 6.1, "kinetic_energy_and_motion": "O 86%; stretches Ge–O"}, {"frequency_cm-1": 765, "symmetry": "B3g", "allowed_in": "Raman", "gruneisen_parameter": 0.83, "slope_cm-1_per_GPa": 5.5, "kinetic_energy_and_motion": "O 85%; stretches Ge–O"}, {"frequency_cm-1": 775, "symmetry": "B1g", "allowed_in": "Raman", "gruneisen_parameter": 0.84, "slope_cm-1_per_GPa": 5.6, "kinetic_energy_and_motion": "O 86%; stretches Ge–O"}, {"frequency_cm-1": 791, "symmetry": "B1u", "allowed_in": "infrared", "gruneisen_parameter": 0.94, "slope_cm-1_per_GPa": 6.4, "kinetic_energy_and_motion": "O 85%; stretches Ge–O"}, {"frequency_cm-1": 807, "symmetry": "B2g", "allowed_in": "Raman", "gruneisen_parameter": 0.83, "slope_cm-1_per_GPa": 5.8, "kinetic_energy_and_motion": "O 94%; stretches Ge–O"}, {"frequency_cm-1": 807, "symmetry": "B1u", "allowed_in": "infrared", "gruneisen_parameter": 0.89, "slope_cm-1_per_GPa": 6.2, "kinetic_energy_and_motion": "O 96%; stretches Ge–O"}, {"frequency_cm-1": 811, "symmetry": "B3u", "allowed_in": "infrared", "gruneisen_parameter": 0.89, "slope_cm-1_per_GPa": 6.2, "kinetic_energy_and_motion": "O 96%; stretches Ge–O"}, {"frequency_cm-1": 815, "symmetry": "Ag", "allowed_in": "Raman", "gruneisen_parameter": 0.83, "slope_cm-1_per_GPa": 5.8, "kinetic_energy_and_motion": "O 99%; stretches Ge–O"}, {"frequency_cm-1": 829, "symmetry": "B2g", "allowed_in": "Raman", "gruneisen_parameter": 0.8, "slope_cm-1_per_GPa": 5.7, "kinetic_energy_and_motion": "O 81%; stretches Ge–O"}], "bulk_modulus_GPa": 116, "percent_change_of_axes_for_1_percent_of_volume": {"a": 0.2, "b": 0.39, "c": 0.4}}, "structure": {"cell": {"a": 9.4, "b": 8.972, "c": 4.9}, "sites": [["Ge", "4c", 0.058, 0.25, 0.102], ["V", "8d", 0.1302, 0.5849, 0.4106], ["O", "4c", 0.2418, 0.25, 0.0528], ["O", "4c", 0.4662, 0.25, 0.7136], ["O", "8d", 0.0048, 0.0909, 0.2871], ["F", "8d", 0.2523, 0.5633, 0.0891]], "relaxed_in": "r²SCAN+U (U = 1 eV on V)", "starting_structure": "a measured one from the Crystallography Open Database"}, "ground_state": {"method": "r²SCAN+U", "program": "dft", "energy_above_hull_meV_per_atom": 0, "magnetic_order": "antiferromagnetic"}, "notes_on_the_results": {"notes": ["A separate calculation of its harmonic spectrum, by frozen waves, found no imaginary mode at its own wavevectors."]}, "run_times": {"this_property": ["r²SCAN+U relaxation in a fixed cell, 6 runs (36 atoms, 90 k-points, spin-polarised): from 1.7 min (2 steps) to 4.2 min (5 steps) on 16 vCPUs (AMD EPYC), summing to 17 min.", "r²SCAN+U finite-difference Γ-point phonons with their ground state, 3 runs (36 atoms, 60 k-points, spin-polarised): 77 to 87 min each on 16 vCPUs (Intel Xeon), summing to 4.1 h.", "Together these used 70 vCPU-hours."]}}